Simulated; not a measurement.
{"formula": "BaMgSnTe3", "space_group": "P2_1/m", "property": "electric field gradients and quadrupole couplings", "method": {"name": "r²SCAN+rVV10", "program": "dft", "known_error": "In our tests on 74 crystals, 83 quadrupole couplings of various elements lay typically 10% from the measured ones, and within 25% four times in five, though small ones can be far off."}, "notes": ["The gradients are for atoms at rest. Vzz is the tensor's principal value of largest size. A coupling is the size of eQVzz/h, for the isotope's tabulated quadrupole moment Q (Stone, IAEA, INDC(NDS)-0833, 2021). A site's number counts its element's sites in the structure's order.", "Spin–orbit coupling is left out, which can move the gradients at and beside Sn and Te. In our tests it moved some heavy elements' by next to nothing, and Bi's in Bi₂Se₃ by over half.", "The remaining notes are on the crystal's structure and ground state.", "The gap in r²SCAN+rVV10 is typically 20 to 30% too narrow, by our tests."], "structure": {"cell": {"a": 9.555, "b": 4.581, "c": 10.359, "beta": 103.34}, "sites": [["Ba", "2e", 0.1855, 0.25, 0.2197], ["Mg", "2e", 0.0991, 0.25, 0.6083], ["Sn", "2e", 0.6568, 0.25, 0.1266], ["Te", "2e", 0.1034, 0.25, 0.8738], ["Te", "2e", 0.5611, 0.25, 0.8348], ["Te", "2e", 0.7939, 0.25, 0.4957]], "relaxed_in": "r²SCAN+rVV10", "starting_structure": "a calculated one from the Alexandria database"}, "values": {"sites": {"Ba": {"Vzz_1e21_V_per_m2": 3.09, "asymmetry": 0.38, "isotope": "137Ba", "quadrupole_coupling_size_MHz": 17.6, "highest_NQR_line_MHz": 9.03}, "Mg": {"Vzz_1e21_V_per_m2": -0.69, "asymmetry": 0.74, "Vzz_axis": "towards a neighbouring Te", "isotope": "25Mg", "quadrupole_coupling_size_MHz": 3.32, "highest_NQR_line_MHz": 0.917}, "Sn": {"Vzz_1e21_V_per_m2": -8.01, "asymmetry": 0.2}, "Te1": {"Vzz_1e21_V_per_m2": -4.44, "asymmetry": 0.76}, "Te2": {"Vzz_1e21_V_per_m2": 11.7, "asymmetry": 0.04}, "Te3": {"Vzz_1e21_V_per_m2": 6.08, "asymmetry": 0.77}}}, "ground_state": {"method": "r²SCAN+rVV10", "program": "dft", "energy_above_hull_meV_per_atom": 62, "magnetic_order": "none"}, "run_times": {"this_property": ["r²SCAN+rVV10 single point with electric field gradients (12 atoms, 80 k-points): 10 s on 16 vCPUs (AMD EPYC)."]}}